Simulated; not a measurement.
{"formula": "AgCuZrS3", "space_group": "Pnma", "property": "effective masses", "method": {"name": "r²SCAN without spin–orbit coupling or phonons, as the bare bands' conductivity masses, averaged over each edge's carriers at 300 K", "program": "The DFT code and BoltzTraP2 26.3.1"}, "notes": ["A carrier's mass is the harmonic mean over directions.", "The distance to the next band is the least at one k-point, among the states within 0.1 eV of the edge.", "Values are capped at 50 mₑ. A heavier mass is only rough, and the interpolation's noise can make it far too light.", "Coordinates of k are in the reciprocal axes of the conventional cell.", "The remaining notes are on the crystal's structure and ground state.", "r²SCAN puts Cu's and Ag's filled d levels too high, so such a compound's gap is typically 0.6 to 1.1 eV too narrow, and can close."], "caution": "Some of these results are doubtful; see the notes after them.", "structure": {"cell": {"a": 9.858, "b": 3.727, "c": 13.179}, "sites": [["Ag", "4c", 0.1851, 0.25, 0.0395], ["Cu", "4c", 0.3538, 0.25, 0.7005], ["Zr", "4c", 0.381, 0.25, 0.2461], ["S", "4c", 0.1496, 0.25, 0.6113], ["S", "4c", 0.1407, 0.25, 0.3084], ["S", "4c", 0.5622, 0.25, 0.6232]], "relaxed_in": "r²SCAN", "starting_structure": "a calculated one from the Open Quantum Materials Database"}, "values": {"electron_mass_mₑ": 0.76, "electron_masses_by_direction_mₑ": {"along b": 0.33, "along c": 1.2, "along a": 15}, "electron_density_of_states_mass_mₑ": 2.7, "effective_density_of_conduction_states_at_300_K_per_cm3": 1.1e+20, "conduction_bottom_at": "zone-boundary point k = (0.5, 0, 0)", "distance_to_the_next_conduction_band_eV": 0.0, "hole_mass_mₑ": 0.75, "hole_masses_by_direction_mₑ": {"along b": 0.35, "along a": 0.86, "along c": "over 50"}, "hole_density_of_states_mass_mₑ": 1.8, "effective_density_of_valence_states_at_300_K_per_cm3": 6.3e+19, "valence_top_at": "near k = (0, 0, 0.11)", "distance_to_the_next_valence_band_eV": 0.0}, "ground_state": {"method": "r²SCAN", "program": "dft", "energy_above_hull_meV_per_atom": 5, "magnetic_order": "none"}, "notes_on_the_results": {"notes": ["The conduction band comes within 0.02 eV of its bottom at a point near k = (0, 0, 0.11) too.", "Two bands meet at the conduction bottom, to within 5 meV.", "Holes, whose edge lies at a point near k = (0, 0, 0.11): 0.35 mₑ along b, 0.86 along a and 100 along c, with a harmonic mean of 0.75. Their density-of-states mass, with all bands and valleys, is 1.84 mₑ. At the edge's own wavevector, the next band lies 0.02 eV lower. Among the states within 0.1 eV of the edge, that vertical distance falls to zero.", "The gap of these bands, 0.74 eV, is well under HSE06's with spin–orbit coupling, 1.36, so their edges may be other states than the real ones, or have other shapes.", "The remaining notes are on the crystal's structure and ground state.", "The crystal's relaxation moved far from the starting structure."], "on_the_method": {"known_error": "These bands' gap is far from HSE06's, which our tests don't cover, and a light band's mass can then be off by a factor of two or more."}}, "run_times": {"this_property": ["r²SCAN single point with band energies, 6 runs (24 atoms, 60 k-points): from 19 s (bands at 36 k-points) to 58 s (bands at 320 k-points) on 16 vCPUs (AMD EPYC), summing to 4.0 min.", "r²SCAN single point with band energies (24 atoms, 60 k-points, bands at 1 k-point): 26 s on 4 vCPUs (AMD EPYC).", "BoltzTraP2, band interpolation and Boltzmann transport (24 atoms, 9 bands, 590 irreducible k-points): 14 s on 4 vCPUs (Intel Xeon).", "Together these used 66 vCPU-minutes."]}}